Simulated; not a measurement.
{"formula": "Rb2ZrW3O12", "space_group": "C2", "property": "relaxed structure and formation energy", "method": {"name": "r²SCAN", "program": "dft", "known_error": "On oxides and halides in our tests, it missed measured formation enthalpies by 0.07 eV per atom and volumes by 1% on average. Its competing phases and elements may have used any of our builds. Put on one zero, their energies agreed within 0.13 meV per atom in nine of ten, but about one magnetic run in fifty ended in another state."}, "notes": ["A learned potential took the relaxation's first steps, and DFT finished it. No distortion of lower symmetry was looked for, except any that an order of spins or orbitals brings, so the crystal may be unstable against one.", "The values with spin–orbit coupling rest on a further run, with no atom moved. All the others leave it out.", "The hull is built from a list of measured and predicted phases of these elements, in the same method. Most of those were relaxed by a learned potential and then loosely by DFT, which in a few left the potential's cell as it was.", "In our tests the cohesive energies of 22 transition metals missed by 0.4 eV per atom on average, and a compound carries its elements' errors in proportion.", "A label such as W1 counts that element's sites, in the structure's order.", "The formation energy is relative to bcc Rb, ω-Zr (lower in r²SCAN than its usual form), bcc W and O₂ molecules.", "Our list of phases has no other structure of this formula, so none was compared.", "In a wide-gap oxide of Ti, V, Nb, Ta, Mo or W, the gap in r²SCAN is typically 0 to 15% below the measured edge of absorption, by our tests."], "values": {"formation_energy_eV_per_atom": -2.607, "energy_above_hull_meV_per_atom": 0, "cohesive_energy_eV_per_atom": 6.23, "band_gap_eV": 3.4, "gap_is_direct": false, "least_direct_gap_eV": 3.41, "density_g_per_cm3": 5.81, "volume_Å3_per_atom": 15.98, "magnetic_order": "none", "formation_energy_with_spin_orbit_eV_per_atom": -2.598, "band_gap_with_spin_orbit_eV": 3.32, "least_direct_gap_with_spin_orbit_eV": 3.38, "dimensions_of_bonding": 3, "is_polar": true, "nearest_neighbours_Å": {"W–O": 1.78, "Zr–O": 2.08, "Rb–O": 2.92}, "neighbours": {"Rb": "15 O at 2.92 to 3.90 Å [1 more O at 4.11 Å]", "Zr": "6 O (4 at 2.08 and 2 at 2.09 Å) [ZrO₆ octahedron]", "W1 and W2": "6 O (4 at 1.78 to 1.87 and 2 at 2.11 to 2.20 Å) [WO₆ octahedron, uneven bonds, angles 80 to 99°]", "O1": "1 W at 1.87 Å, 1 Zr at 2.09 Å (W–O–Zr 138°) and 2 Rb at 3.15 and 3.25 Å", "O2": "2 W at 1.80 and 2.11 Å (149° apart) and 2 Rb at 3.55 and 3.66 Å", "O3": "2 W at 1.81 and 2.12 Å (136° apart) and 1 Rb at 3.01 Å", "O4": "1 W at 1.86 Å, 1 Zr at 2.08 Å (W–O–Zr 151°) and 2 Rb at 3.48 and 3.73 Å", "O5": "1 W at 1.87 Å, 1 Zr at 2.08 Å (W–O–Zr 130°) and 2 Rb at 2.92 and 3.59 Å", "O6": "2 W at 1.78 and 2.20 Å (141° apart) and 1 Rb at 3.41 Å"}, "shortest_distances_of_other_pairs_Å": {"Zr–W": 3.59, "W–W": 3.65, "Rb–Zr": 3.96}, "lowest_mixture_of_other_formulas": [{"formula": "Rb2W4O13", "space_group": "P1", "share_of_atoms": 0.528, "formation_energy_eV_per_atom": -2.375, "structure_is_by_analogy": true}, {"formula": "Rb2W2O7", "space_group": "P2_1/c", "share_of_atoms": 0.306, "formation_energy_eV_per_atom": -2.39, "structure_is_from": "the Materials Project"}, {"formula": "ZrO2", "space_group": "P2_1/c", "share_of_atoms": 0.167, "formation_energy_eV_per_atom": -3.742, "structure_is_from": "the Materials Project"}], "energy_above_that_mixture_meV_per_atom": 0}, "structure": {"cell": {"a": 12.691, "b": 7.503, "c": 7.368, "beta": 124.94}, "sites": [["Rb", "4c", 0.1373, 0, 0.3896], ["Zr", "2a", 0, 0.5759, 0], ["W", "2b", 0, 0.5309, 0.5], ["W", "4c", 0.2483, 0.7835, 0.9817], ["O", "4c", 0.065, 0.5782, 0.332], ["O", "4c", 0.1221, 0.3755, 0.6902], ["O", "4c", 0.1264, 0.7431, 0.6917], ["O", "4c", 0.1333, 0.3816, 0.0619], ["O", "4c", 0.135, 0.7705, 0.0674], ["O", "4c", 0.187, 0.064, 0.9371]], "relaxed_in": "r²SCAN", "before_relaxation": {"source": "a guess, made by putting other elements into another crystal's structure, and relaxing or resizing it with learned potentials", "space_group": "C2", "cell": {"a": 12.709, "b": 7.5, "c": 7.369, "beta": 124.83}, "sites": [["Rb", "4c", 0.1471, 0, 0.4018], ["Zr", "2a", 0, 0.5907, 0], ["W", "2b", 0, 0.5426, 0.5], ["W", "4c", 0.2479, 0.7975, 0.9799], ["O", "4c", 0.0652, 0.5909, 0.3324], ["O", "4c", 0.1223, 0.3888, 0.6897], ["O", "4c", 0.1259, 0.7574, 0.6912], ["O", "4c", 0.1342, 0.3965, 0.0642], ["O", "4c", 0.1354, 0.784, 0.0672], ["O", "4c", 0.1871, 0.0788, 0.9379]]}}, "notes_on_the_results": {"notes": ["Through its 6 O, Zr shares corners with 6 W. Through its 6 O, each W shares corners with 2 Zr and 4 W (W–O–W 136 to 149°). That count leaves out Rb.", "No moments survive from a start with parallel spins.", "The band gap is indirect, from a point near k = (1.03, 0, −0.43) to the zone-boundary point k = (1, 0, 0). The least direct gap lies at the zone-boundary point k = (1, 0, 0). Here k is in the reciprocal axes of the conventional cell."]}, "run_times": {"relaxation_and_ground_state": ["The learned potential PET-MAD, first guess at the structure, which DFT may not use (18 atoms): 18 s on 4 vCPUs (AMD EPYC).", "r²SCAN single point, 2 runs (18 atoms): 18 s (24 k-points) and 28 s (3×3×3 k-mesh, spin-polarised) on 4 vCPUs (Intel Xeon).", "r²SCAN single point (18 atoms, 5×5×5 k-mesh): 14 s on 16 vCPUs (Intel Xeon).", "r²SCAN relaxation (18 atoms, 3×3×3 k-mesh, 6 steps): 10 s on 16 vCPUs (Intel Xeon).", "r²SCAN single point with band energies (18 atoms, 3×3×3 k-mesh, bands at 79 k-points): 15 s on 16 vCPUs (Intel Xeon).", "r²SCAN single point with band energies, 2 runs (18 atoms, 3×3×3 k-mesh): 27 s (bands at 20 k-points) and 43 s (bands at 30 k-points) on 4 vCPUs (Intel Xeon).", "r²SCAN+SOC single point with band energies (18 atoms, 24 k-points, bands at 11 k-points): 22 s on 16 vCPUs (Intel Xeon).", "Together these used 25 vCPU-minutes."]}}